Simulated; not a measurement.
{"formula": "SnS2", "space_group": "Fd-3m", "property": "point defect", "of": {"defect": "P on S's site"}, "method": {"name": "HSE06 supercell at one k-point, with the atoms held where r²SCAN left them after a search in PBEsol, and corrected for its size", "program": "VASP 6.6.1, with our DFT code for the band gap and the permittivities, and pydefect 0.10.1 for the correction", "known_error": "Only two deep acceptors' levels were checked, which were 0.06 and 0.13 eV deeper than measured."}, "notes": ["The remaining notes are on the crystal's structure and ground state.", "The gap in r²SCAN is typically 20 to 30% too narrow, by our tests."], "caution": "Some of these results are doubtful; see the notes after them.", "values": {"host_band_gap_eV": 2.08, "stable_charges": [3, -1], "further_charges_may_be_stable": true, "transition_levels": [{"charges": "+3/-1", "above_valence_band_eV": 1.17, "below_conduction_band_eV": 0.9}]}, "structure": {"origin_choice": 2, "cell": {"a": 10.44}, "sites": [["Sn", "16c", 0, 0, 0], ["S", "32e", 0.2469, 0.2469, 0.2469]], "relaxed_in": "r²SCAN", "starting_structure": "a calculated one from the Materials Project"}, "ground_state": {"method": "r²SCAN", "program": "our DFT code", "energy_above_hull_meV_per_atom": 0, "magnetic_order": "none"}, "notes_on_the_results": {"notes": ["Charges from +3 to −1 were calculated, in a supercell of 48 atoms whose images lie 10.4 Å apart. There, at one mean-value k-point, away from Γ, VASP relaxed 18 defect structures with PBEsol, and then, with r²SCAN, the best at each charge that the defect held. A relaxation stops, often at its first step in the second functional, once it is predicted to gain under 4 meV more in the first or 8 meV in the second, and that gain is counted. One that runs out of steps may have up to 50 meV left. The size correction (after Kumagai and Oba) uses a static permittivity of 12.6.", "VASP then ran HSE06 on five of the defect's structures and on the perfect cell, with the atoms held. Those are the states that were stable in r²SCAN or might become so, and the hybrid hasn't tested any other charge. The valence-band top is the perfect cell's highest level, moved by r²SCAN's step from its k-point to the true top, and the gap of 2.1 eV is HSE06's by our DFT code. These values leave out spin–orbit coupling, which hardly changes the ground state's gap.", "As the Fermi level rises through the gap, the defect's charge goes from +3 to −1. (+3/−1) lies 1.17 eV above the valence-band top and 0.90 eV below the conduction-band bottom. It takes more than one electron at once (negative U), and there the charge +2 lies 0.14 eV higher, +1 lies 0.72 eV higher and 0 lies 0.02 eV higher.", "Counting from the valence-band top, the study from r²SCAN's energies, in the same gap, has (+3/0) at 1.07 eV; (0/−1) at 1.22 eV.", "At a charge of −1, it has 3 Sn at 2.55 Å, where S had 3 Sn at 2.58 Å. At a charge of +3, it has 2 S at 2.10 Å and 2 Sn at 2.48 to 2.64 Å, where S had 3 Sn at 2.58 Å (of which 1 Sn is now 4.20 Å away), and lies 2.1 Å off the site, and one Sn atom has moved 1.2 Å off its site.", "Not every starting structure settled in the search for a distortion that traps an electron at a charge of +3, so a lower state at a charge of +2 may have been missed.", "No charge more positive than +3 was calculated, though it may reach one, so a level may be missing. At a charge of +3 it has moved so far that it is really an interstitial beside a vacancy. Only the nearest neighbours are listed, so longer bonds may be left out.", "Another form of this crystal is 4 meV per atom lower, so this one may be unstable to a distortion that this supercell can't hold."]}, "run_times": {"this_property": ["Our DFT code, HSE06 single point (12 atoms, 3×3×3 k-mesh): 15 s on 16 vCPUs (AMD EPYC).", "Our DFT code, HSE06 single point with band energies (12 atoms, 3×3×3 k-mesh, bands at 1 k-point): 16 s on 16 vCPUs (AMD EPYC).", "Our DFT code, r²SCAN single point with band energies (12 atoms, 4×4×4 k-mesh, bands at 4 k-points): 7 s on 4 vCPUs (Intel Xeon 6975P-C).", "Our DFT code, r²SCAN DFPT Γ-point phonons, permittivity and Born charges with their ground state (12 atoms, 4×4×4 k-mesh, further k-points of its own for the field's response): 62 s on 4 vCPUs (Intel Xeon 6975P-C).", "pydefect, finite-size charge corrections, 31 runs: 2 to 5 s each on 4 vCPUs, summing to 75 s.", "Its runs, timed or not, include those on the perfect crystal, and the semilocal search for the defect's structures."]}}